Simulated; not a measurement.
{"reaction": "WCl5 + HF → WFCl4 + HCl", "what": "Exchange of Cl in tungsten pentachloride with HF, in the gas", "about": "Each species is calculated as one uncharged molecule in vacuum, in its lowest form found, whatever its form in a real solid, liquid or vapour. Molecules are chosen to fill series, and some have never been made.", "series": ["Exchange of Cl in MCl5 with HF, in the gas", "Exchange of Cl in WCl5 with a co-reactant, in the gas"], "method": {"program": "The DFT code, in Gaussian basis sets, with all electrons and scalar relativity (X2C).", "structures": "Shapes, conformers and spins were searched with the learned potential OrbMol-v2. The lowest few of each spin were then relaxed in PBE0-D3(BJ), which also gave the harmonic vibrations. That used x2c-TZVPPall on C and H, and the energies' basis on other atoms.", "energies": "Single points on those structures, each with a search for lower electronic states, in x2c-TZVPPall (quadruple zeta from K on) with added diffuse functions, and with no counterpoise correction. Open shells are unrestricted, and so is a singlet where that lowers it. Each species has the spin that is lowest in ωB97M-V, which is the main method. ωB97M(2) is a double hybrid. Its second-order term can fail badly for a partly filled d shell, above all in the first row.", "CCSD(T)": "On restricted Hartree–Fock orbitals, in x2c-TZVPPall, plus MP2's change on going to x2c-QZVPPall with added diffuse functions. Hf to Hg instead have cc-pwCVTZ-PP and cc-pwCVQZ-PP, with core potentials. The valence is correlated, with any shells just under it, and the rest is frozen. It isn't extrapolated to a complete basis.", "thermal_terms": "An ideal gas at 1 bar, of rigid rotors with PBE0-D3(BJ)'s unscaled harmonic vibrations. The entropy of modes under about 100 cm⁻¹ is damped by Grimme's formula. Only one conformer counts, so entropies and free energies of floppy molecules are rough. All the methods share these terms, and the spin–orbit shift.", "charges_and_bond_orders": "Intrinsic charges and spin populations come from the DFT code's own form of intrinsic atomic orbitals, and bond orders are Wiberg–Mayer indices in similar orbitals.", "spin_orbit_coupling": "Its shift is that of self-consistent two-component PBE0, in a triple-zeta basis with spin–orbit core potentials on heavy atoms. A light degenerate radical has its first-order lowering instead, and a free F, Cl or Br atom has its hydride's shift plus that lowering (an atom's from the DFT code's built-in PBE atom)."}, "check_against_measurements": "On 30 measured exchange enthalpies (nearly all the mean, per ligand, of replacing all of a centre's halides, methyls or hydrides with HF or water), ωB97M-V is off by a mean of 5 kJ/mol (11%), and passes the marks that were set beforehand. Its changes between like molecules are 19% off, and 58 of the 58 clear ones have the right sign. The other methods' mean errors are PBE0-D3(BJ) 15% on 32, r²SCAN-D4 10% on 32, ωB97M(2) 9.7%, CCSD(T) 7.6%. Cases that the two ωB97M functionals were probably fitted to don't count for those.", "check_of_the_search": "Of 139 random reactions that were searched again, with 2.5 times the effort and other random starts, 0 of 263 species and 2 of 32 saddles came out over 4 kJ/mol lower. The largest fall in a barrier was 41 kJ/mol (13%). The reaction enthalpies moved by a mean of 0.1 kJ/mol (0.04%). That leaves out 1 whose repeat hadn't ended.", "doubts": ["WCl5 has a degenerate ground state, whose spin–orbit lowering (about 13 kJ/mol to first order) is treated only roughly, and may be missed in part or wholly. Every method shares that error."], "products_less_reactants": {"enthalpy_at_298_K_kJ_per_mol": {"ωB97M-V": -20.6, "PBE0-D3(BJ)": -9.5, "r²SCAN-D4": -21.1, "ωB97M(2)": -14.2, "CCSD(T)": -11.9}, "agreement": "The 5 values agree on its sign. They span 12 kJ/mol, or 56% of ωB97M-V's.", "its_parts_kJ_per_mol": {"ωB97M-V electronic energy": -20.3, "spin–orbit shift": 4.9, "PBE0-D3(BJ) zero-point energy": -3.7, "heating to 298 K": -1.4}, "PBE0-D3(BJ)_entropy_at_298_K_J_per_mol_K": 10, "ωB97M-V_Gibbs_energy_at_1_bar_kJ_per_mol": {"298 K": -23, "500 K": -26, "700 K": -29}, "D3(BJ)_dispersion's_part_of_PBE0's_value_kJ_per_mol": 5.7}, "barrier": {"path": "One step, in the reactant's spin, in which one molecule of the co-reactant binds to the centre, and passes a hydrogen to the leaving ligand's donor atom. No other mechanism was searched, and one may be faster. Any complex of the two reactants isn't calculated here. Where a Lewis acid meets a base such as NH3 or H2O, the barrier from their complex can be higher by 100 kJ/mol or more.", "search": "It's the lowest found in 16 tries with the learned potential OrbMol-v2, refined in PBE0-D3(BJ). It was followed downhill to both sides in PBE0-D3(BJ) too.", "check_against_measurements": "This kind of step is unchecked, as the check had no such case. A check on 9 measured activation energies (of β-hydride elimination from alkyls of B, Al and Ga, and of the decay of SiH4, Si2H6 and GeH4) missed its marks, as only 5 gave a saddle in PBE0. With ωB97M-V added for such saddles, 9 of the same cases give one, and ωB97M-V is off by a mean of 10 kJ/mol (6.3%), and most on Si2H6, whose saddle lies under its products. Its changes between like molecules are 83% off, and too few are clear for a verdict.", "from_the_separate_reactants_to_the_saddle_without_tunnelling": {"enthalpy_at_298_K_kJ_per_mol": {"ωB97M-V": 9.9, "PBE0-D3(BJ)": 12.7, "r²SCAN-D4": -0.8, "ωB97M(2)": 12.3, "CCSD(T)": 17.6}, "agreement": "The 5 values leave its sign open, as at least one is within 4 kJ/mol of zero. They span 18 kJ/mol, or 186% of ωB97M-V's.", "its_parts_kJ_per_mol": {"ωB97M-V electronic energy": 17.3, "spin–orbit shift": 2.2, "PBE0-D3(BJ) zero-point energy": -3.9, "heating to 298 K": -5.8}, "PBE0-D3(BJ)_entropy_at_298_K_J_per_mol_K": -141, "ωB97M-V_Gibbs_energy_at_1_bar_kJ_per_mol": {"298 K": 52, "500 K": 80, "700 K": 108}, "D3(BJ)_dispersion's_part_of_PBE0's_value_kJ_per_mol": -6.9}, "saddle_in_PBE0-D3(BJ)": {"imaginary_wavenumber_cm⁻¹": 678, "breaking": [{"bond": "F–H", "length_Å": 1.2, "order": 0.32}, {"bond": "W–Cl", "length_Å": 2.562, "order": 0.39}], "forming": [{"bond": "Cl–H", "length_Å": 1.506, "order": 0.53}, {"bond": "W–F", "length_Å": 2.054, "order": 0.4}], "moving_hydrogen's_intrinsic_charge_e": 0.34, "centre's_intrinsic_charge_e": 1.35, "atoms_Å": "W 0.000 0.000 0.000; Cl -0.725 0.361 -2.430; Cl 0.455 0.245 2.178; Cl -2.183 -0.465 0.520; Cl 2.019 0.953 -0.519; Cl 0.576 -2.067 -0.493; F -0.726 1.887 -0.359; H -0.886 1.529 -1.493"}}, "rates": {"method": "Transition-state theory for this one path, with no tunnelling or recrossing, for a free precursor molecule in 100 Pa of the co-reactant. It's capped where the step or its reverse would outrun the collisions of hard spheres 5 Å across. Where the two bind by over about 90 kJ/mol, most of the precursor can be held as their complex, and reacts more slowly than this. It's the forward rate alone, in the high-pressure limit, so a small molecule at a reactor's pressure can be far slower, and a surface far faster. The rates aren't checked against measurements, and an error of 10 kJ/mol changes one 8-fold at 300 °C. The methods share their entropies, whose error can be tenfold too, and isn't in the spread.", "200 °C": {"log10_of_the_rate_per_s": {"ωB97M-V": 1.6, "PBE0-D3(BJ)": 1.3, "r²SCAN-D4": 2.7, "ωB97M(2)": 1.3, "CCSD(T)": 0.7}, "spread_across_methods_in_powers_of_ten": 2.0, "in_ωB97M-V": {"set_by": "the saddle", "ΔH_kJ_per_mol": 9, "log10_of_the_prefactor_of_exp(−ΔH/RT)_per_s": 2.6}}, "300 °C": {"log10_of_the_rate_per_s": {"ωB97M-V": 1.8, "PBE0-D3(BJ)": 1.6, "r²SCAN-D4": 2.8, "ωB97M(2)": 1.6, "CCSD(T)": 1.1}, "spread_across_methods_in_powers_of_ten": 1.7, "in_ωB97M-V": {"set_by": "the saddle", "ΔH_kJ_per_mol": 9, "log10_of_the_prefactor_of_exp(−ΔH/RT)_per_s": 2.7}}, "400 °C": {"log10_of_the_rate_per_s": {"ωB97M-V": 2.1, "PBE0-D3(BJ)": 1.8, "r²SCAN-D4": 2.9, "ωB97M(2)": 1.9, "CCSD(T)": 1.5}, "spread_across_methods_in_powers_of_ten": 1.4, "in_ωB97M-V": {"set_by": "the saddle", "ΔH_kJ_per_mol": 9, "log10_of_the_prefactor_of_exp(−ΔH/RT)_per_s": 2.8}}}, "species": [{"species": "WCl5", "name": "tungsten pentachloride", "formula": "Cl5W", "spin": "doublet", "⟨S²⟩_in_ωB97M-V": 0.755, "starts_relaxed": {"by the learned potential": 16, "by DFT, until clearly higher": 6}, "in_PBE0-D3(BJ)": {"bonds_to_the_centre": [{"ligand": "Cl", "count": 2, "distances_Å": {"W–Cl": 2.3}, "bond_order": 0.88, "relaxed_force_constant_N_per_m": 226, "ligand's_intrinsic_charge_e": -0.32}, {"ligand": "Cl", "count": 2, "distances_Å": {"W–Cl": 2.233}, "bond_order": 1.04, "relaxed_force_constant_N_per_m": 250, "ligand's_intrinsic_charge_e": -0.21}, {"ligand": "Cl", "count": 1, "distances_Å": {"W–Cl": 2.219}, "bond_order": 1.07, "relaxed_force_constant_N_per_m": 264, "ligand's_intrinsic_charge_e": -0.18}], "angles_degrees": {"Cl–W–Cl": [89, 91, 116, 122, 177]}, "centre's_charge_e": {"intrinsic": 1.24, "Bader": 2.3}, "centre's_intrinsic_spin_population": 0.86, "dipole_moment_D": 0.67, "highest_filled_level_eV": -6.97, "orbital_gap_eV": 2.32, "zero_point_energy_kJ_per_mol": 17.0, "entropy_at_298_K_J_per_mol_K": 407, "strongest_harmonic_infrared_bands_[cm⁻¹,km/mol]": [[120, 22], [369, 156], [397, 149], [417, 9], [426, 81]], "atoms_Å": "W 0.000 0.000 0.000; Cl 0.737 0.326 -2.154; Cl -2.106 0.159 -0.725; Cl -0.787 -0.233 2.148; Cl 1.057 -1.947 0.122; Cl 0.979 1.917 0.596"}}, {"species": "HF", "name": "hydrogen fluoride", "formula": "HF", "smiles": "F", "spin": "singlet"}, {"species": "WFCl4", "name": "tetrachlorofluorotungsten", "formula": "Cl4FW", "spin": "doublet", "⟨S²⟩_in_ωB97M-V": 0.754, "starts_relaxed": {"by the learned potential": 16, "by DFT, until clearly higher": 7}, "in_PBE0-D3(BJ)": {"bonds_to_the_centre": [{"ligand": "F", "count": 1, "distances_Å": {"W–F": 1.815}, "bond_order": 0.86, "relaxed_force_constant_N_per_m": 487, "ligand's_intrinsic_charge_e": -0.38}, {"ligand": "Cl", "count": 2, "distances_Å": {"W–Cl": 2.299}, "bond_order": 0.87, "relaxed_force_constant_N_per_m": 236, "ligand's_intrinsic_charge_e": -0.33}, {"ligand": "Cl", "count": 2, "distances_Å": {"W–Cl": 2.225}, "bond_order": 1.08, "relaxed_force_constant_N_per_m": 294, "ligand's_intrinsic_charge_e": -0.21}], "angles_degrees": {"Cl–W–Cl": [91, 111, 176], "Cl–W–F": [88, 124]}, "centre's_charge_e": {"intrinsic": 1.47, "Bader": 2.47}, "centre's_intrinsic_spin_population": 0.82, "dipole_moment_D": 0.51, "highest_filled_level_eV": -7.11, "orbital_gap_eV": 2.67, "zero_point_energy_kJ_per_mol": 20.1, "entropy_at_298_K_J_per_mol_K": 403, "strongest_harmonic_infrared_bands_[cm⁻¹,km/mol]": [[145, 13], [273, 18], [375, 162], [420, 111], [716, 107]], "atoms_Å": "W 0.000 0.000 0.000; F -1.016 -0.423 -1.443; Cl -0.987 -1.762 1.099; Cl 2.029 -0.826 0.394; Cl 0.884 1.721 -1.242; Cl -0.618 1.411 1.606"}}, {"species": "HCl", "name": "hydrogen chloride", "formula": "HCl", "smiles": "Cl", "spin": "singlet"}], "run_times": ["search over shapes, conformers and spins, with the learned potential OrbMol-v2, 4 runs (2 to 6 atoms): 9 to 25 s each on 4 vCPUs (AMD EPYC).", "PBE0-D3(BJ) relaxations and vibrations, in the DFT code, 4 runs (2 to 6 atoms): 4 to 2,304 s each on 4 vCPUs (AMD EPYC).", "single points in four functionals, with PBE0's charges and bond orders, in the DFT code, 4 runs (2 to 6 atoms): 8 to 186 s each on 4 vCPUs (AMD EPYC).", "PBE0 single points without and with spin–orbit coupling, in the DFT code, 5 runs (2 to 8 atoms): 3 to 143 s each on 4 vCPUs (AMD EPYC).", "CCSD(T) in a triple-zeta basis, and MP2 in a quadruple-zeta one, in the DFT code, 2 runs (6 atoms): 526 to 639 s each on 16 vCPUs (AMD EPYC).", "CCSD(T) in a triple-zeta basis, and MP2 in a quadruple-zeta one, in the DFT code, 2 runs (2 atoms): 3 s each on 4 vCPUs (AMD EPYC).", "search for the saddle point, with the learned potential OrbMol-v2 (8 atoms): 77 s on 4 vCPUs (AMD EPYC).", "PBE0-D3(BJ) saddle search and vibrations, in the DFT code (8 atoms): 902 s on 8 vCPUs (AMD EPYC).", "single points in four functionals, with PBE0's charges and bond orders, in the DFT code (8 atoms): 165 s on 8 vCPUs (AMD EPYC).", "CCSD(T) in a triple-zeta basis, and MP2 in a quadruple-zeta one, in the DFT code, in which at least one calculation stopped for want of memory (8 atoms): 144 s on 16 vCPUs (AMD EPYC).", "CCSD(T) in a triple-zeta basis, and MP2 in a quadruple-zeta one, in the DFT code (8 atoms): 966 s on 32 vCPUs (AMD EPYC)."]}